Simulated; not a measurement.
{"formula": "Nb4FeGa", "space_group": "P4/mcc", "property": "Bader charges", "method": {"name": "r²SCAN, with Bader's analysis of the density", "program": "our DFT code", "known_error": "In our tests on over 100 crystals, our DFT code's and VASP's mean charges of an element differed by 0.01 e in the median, and by about 0.3 e at most, in perchlorates, where our DFT code's match a calculation with all the electrons."}, "notes": ["A Bader charge is not an oxidation state: in a salt it's usually smaller, and in an alloy it also counts how the atoms share the space.", "Our own script averages the atoms' charges, and gives any maximum of the density on a bond between two like atoms of a non-metal or metalloid to those atoms.", "Electrons between the atoms, as in an electride, count as an atom's unless the density has a maximum there.", "The remaining notes are on the crystal's structure and ground state.", "r²SCAN puts the magnetic metals Cr, Fe and Co too low in energy beside many of their compounds, so one that has been made can seem unstable, most of all where that element is among its competing phases.", "r²SCAN can give a metal moments that are too large, or that the real one lacks, and can choose the wrong order."], "values": {"mean_charges_e": {"Nb": 0.56, "Fe": -1.17, "Ga": -1.07}, "mean_basin_volumes_Å3": {"Nb": 16.9, "Fe": 15.0, "Ga": 17.2}}, "structure": {"cell": {"a": 6.285, "c": 5.046}, "sites": [["Nb", "8m", 0.148, 0.3339, 0], ["Fe", "2a", 0, 0, 0.25], ["Ga", "2c", 0.5, 0.5, 0.25]], "relaxed_in": "r²SCAN", "starting_structure": "a calculated one from the Alexandria database"}, "ground_state": {"method": "r²SCAN", "program": "our DFT code", "energy_above_hull_meV_per_atom": 83, "magnetic_order": "antiferromagnetic"}, "run_times": {"this_property": ["Our DFT code, r²SCAN single point with Bader charges (24 atoms, 250 k-points, spin-polarised): 79 s on 16 vCPUs (AMD EPYC)."]}}